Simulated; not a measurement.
{"formula": "SrZrO3", "space_group": "Pnma", "property": "point defect", "of": {"defect": "Sr on Zr's site"}, "method": {"name": "HSE06 supercell at one k-point, with the atoms relaxed from where r²SCAN left them after a search in PBEsol, and corrected for its size, with r²SCAN's changes of energy in a larger supercell of 200 atoms", "program": "VASP 6.6.1, with our DFT code for the band gap and the permittivities, and pydefect 0.10.1 for the correction", "known_error": "This sort of defect wasn't checked systematically, but donors' levels deeper than 0.1 eV were 0.3 eV from measured ones on average, and anion vacancies' 0.5 eV; it binds localised holes less deeply than our study in r²SCAN, by up to 2 eV in the widest gaps; those tests had no larger supercell and no relaxation in the hybrid."}, "notes": ["Charges from +4 to −2 were calculated, in a supercell of 80 atoms whose images lie 11.6 Å apart. There, at one mean-value k-point, away from Γ, VASP relaxed 52 defect structures with PBEsol, and then, with r²SCAN, the best at each charge that the defect held. A relaxation stops, often at its first step in the second functional, once it is predicted to gain under 4 meV more in the first or 8 meV in the second, and that gain is counted. One that runs out of steps may have up to 50 meV left. The size correction (after Kumagai and Oba) uses a static permittivity of 33 to 38 by axis.", "Each charge's spin was chosen at a k-point that splits degenerate levels, and in PBEsol unless another came close there, so a higher one may be the true one. Only the nearest neighbours are listed, so longer bonds may be left out.", "The remaining notes are on the crystal's structure and ground state.", "The gap in r²SCAN is typically 20 to 30% too narrow, by our tests."], "caution": "Some of these results are doubtful; see the notes after them.", "structure": {"cell": {"a": 5.839, "b": 8.209, "c": 5.794}, "sites": [["Sr", "4c", 0.0303, 0.25, 0.4933], ["Zr", "4a", 0, 0, 0], ["O", "4c", 0.4814, 0.25, 0.5744], ["O", "8d", 0.2147, 0.5393, 0.7145]], "relaxed_in": "r²SCAN", "starting_structure": "a measured one from the Crystallography Open Database"}, "values": {"host_band_gap_eV": 5.31, "stable_charges": null, "transition_levels": [{"charges": "+4/+3", "above_valence_band_eV": 0.64, "below_conduction_band_eV": 4.67}, {"charges": "+3/-2", "above_valence_band_eV": null, "below_conduction_band_eV": null}]}, "ground_state": {"method": "r²SCAN", "program": "our DFT code", "energy_above_hull_meV_per_atom": 0, "magnetic_order": "none"}, "notes_on_the_results": {"notes": ["VASP then relaxed the perfect cell and eight of the defect's structures in HSE06, on the same lattice. The perfect cell's atoms moved by up to 0.01 Å, which gained 0.02 eV, and the defect's structures were given the same moves beforehand. The valence-band top is the perfect cell's highest level, moved by r²SCAN's step from its k-point to the true top, and the gap of 5.3 eV is HSE06's by our DFT code.", "With r²SCAN, VASP also relaxed the states that are stable or nearly so in a larger supercell, of 200 atoms whose images lie 15.4 Å apart, and corrected them likewise. That changed their energies by −0.12 eV at 0, +0.01 eV at −1 and −0.04 eV at −2. HSE06 wasn't run in that cell, and its energies at those charges are given the same changes.", "As the Fermi level rises through the gap, the defect's charge seems to go from +4 to +3, then −2. (+4/+3) lies 0.64 eV above the valence-band top and 4.67 eV below the conduction-band bottom. (+3/−2) isn't settled: at a charge of +2, a further electron may well be held like the one before it, but this method can't show by how much. Whatever that state's energy, the charges +3 and +1 cross 1.29 eV above the valence-band top and 4.03 eV below the conduction-band bottom. The charge of −2 may not be stable at all, since the state at a charge of +2 may lie lower.", "Counting from the valence-band top, the study from r²SCAN's energies, in the same gap, has (0/−1) unsettled at 0.51 eV; (−1/−2) at 1.32 eV. That study's energy at a charge of −1 isn't plain r²SCAN's, whose self-interaction tends to spread a carrier. The trapped hole's energy is taken from its orbital, as calculated in the same structure without that carrier.", "At a charge of −2, it has 6 O at 2.35 Å, where Zr had 6 O at 2.10 Å. At a charge of +3, with one unpaired electron and 92% of the atoms' spin on two O, it has 6 O at 2.29 to 2.48 Å, where Zr had 6 O at 2.10 Å, and lies 0.6 Å off the site, and 3 O atoms have moved 0.8 to 1.1 Å off their sites, and two O have formed a bond of 1.33 Å. At a charge of +4, with two unpaired electrons and 92% of the atoms' spin on four O, it has 6 O at 2.27 to 2.47 Å, where Zr had 6 O at 2.10 Å, and lies 0.5 Å off the site, and 5 O atoms have moved 0.7 to 1.0 Å off their sites, and two O have formed a bond of 1.32 Å.", "At a charge of 0 it can rearrange, but the best such structure that was found misses being stable by 0.19 eV where it comes nearest: it has 6 O at 2.27 to 2.39 Å, where Zr had 6 O at 2.10 Å, and 2 O atoms have moved 0.9 to 1.1 Å off their sites, and two O have formed a bond of 1.49 Å.", "At a charge of +2 the run of a structure that isn't among the stable ones in r²SCAN didn't finish soundly, and is left out.", "The defect's own relaxation in HSE06 gained 0.14 eV at +4, 0.27 eV at +3, 0.11 eV at +1, 0.03 eV at 0, 0.01 eV at −1 and 0.01 eV at −2. With self-interaction taken out, the study in r²SCAN traps a hole 1.32 eV from the valence-band top, at a charge of −1. Methods can differ by half an eV or more on such a carrier, even on one structure.", "The following capture's numbers are only for information, and aren't settled, since one of its two states isn't counted as stable. At a charge of −1 the defect can capture an electron from the conduction-band bottom, which frees 4.34 eV. The atoms then move, by 3.9 amu^½ Å in mass-weighted distance, and give 1.57 eV to phonons, so the emission peaks at 2.76 eV. Of that relaxation, 0.35 eV is the correction for the cell's size, mostly for the ions' polarisation beyond it. The motion and its forces are only those within the cell. By the forces that set off that motion, the phonons' mean energy is 55 meV, and so the Huang–Rhys factor is 29. That makes the band 0.69 eV wide at half its height in the cold, and 0.78 eV at 300 K. The two states' parabolas cross 1.2 eV up, which is the classical barrier to capture without light. Any error in HSE06's gap passes into these energies. This capture is at the level (−1/−2), 0.97 eV above the valence-band top and 4.34 eV below the conduction-band bottom. That isn't among the levels above, since the state at a charge of −1 misses being stable by 0.10 eV where it comes nearest. In that state, with one unpaired electron and 89% of the atoms' spin on two O, it has 6 O at 2.33 to 2.45 Å, where Zr had 6 O at 2.10 Å.", "At a charge of +4 at least one starting structure didn't settle, or rearranged the whole cell, and is left out.", "These further numbers aren't settled. By HSE06's own states, at +4, +3, +1, 0, −1 and −2, (+3/−2) lies 1.07 eV above the valence-band top.", "HSE06 often makes so wide a gap too narrow, by a few tenths of an eV or, in the widest, by over 2 eV, so levels may lie further from one edge or both than is given, and one just inside the true gap may be missed."]}, "run_times": {"this_property": ["Our DFT code, r²SCAN single point (20 atoms, 36 k-points): 6 s on 4 vCPUs (Intel Xeon 6975P-C).", "Our DFT code, HSE06 single point with band energies (20 atoms, 24 k-points, bands at 7 k-points): 3.4 min on 16 vCPUs (Intel Xeon).", "Our DFT code, r²SCAN single point with band energies (20 atoms, 64 k-points, bands at 4 k-points): 8 s on 4 vCPUs (AMD EPYC 9R45).", "Our DFT code, r²SCAN DFPT Γ-point phonons, permittivity and Born charges with their ground state (20 atoms, 36 k-points, further k-points of its own for the field's response): 36 s on 16 vCPUs (Intel Xeon).", "pydefect, finite-size charge corrections, 57 runs: 2 to 5 s each on 4 vCPUs, summing to 2.2 min.", "Its runs, timed or not, include those on the perfect crystal, and the semilocal search for the defect's structures."]}}